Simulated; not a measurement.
{"formula": "Fe3Pt5", "space_group": "Cmmm", "property": "phonon-limited electrical resistivity", "method": {"name": "Harmonic phonons and their coupling to each spin's electrons by linear response in PBEsol, without spin–orbit coupling, and then the Boltzmann equation with the spins held in the ground state's order, whose result our own script scales to the converged plasma energies", "program": "dft", "known_error": "It leaves out magnons and disorder of the spins, and in our tests it gave 0.24 to 0.79 times the measured resistivities of seven magnets that are ordered at 300 K, and Fe's current a polarisation of 21%, against 77% measured in a film (arXiv:2412.20531)."}, "notes": ["Its metals are perfectly ordered here, and a real alloy of them may not be. The resistivity is the ordered model's. Scattering by disorder is left out, and can far outweigh the phonons', so the disordered alloy's may be many times higher.", "The mesh of phonons stands for a supercell 11 Å wide.", "The resistivity that is given without an axis is the inverse of the conductivity's mean over directions, any mean free path is a mean too, and each plasma energy a root mean square.", "Magnons and disorder of the spins are left out. They add to the resistivity and mix the two spins' currents, the more so the nearer the ordering temperature is, which isn't calculated here. Spin–orbit coupling, which mixes the spins, is left out too, and may matter with Pt.", "A magnet's phonons are interpolated plainly, with no correction from the mesh for the Fermi surface, which can put λ a fifth or more off.", "These numbers are for spins that are held in order, which can itself make directions differ. If the real crystal orders only below 300 K, or not at all, then at 300 K its current isn't polarised, and any disordered moments may scatter more than the phonons do.", "It's in PBEsol since we don't run r²SCAN's linear response on magnets.", "The remaining notes are on the crystal's structure and ground state.", "r²SCAN puts the magnetic metals Cr, Fe and Co too low in energy beside many of their compounds, so one that has been made can seem unstable, most of all where that element is among its competing phases.", "r²SCAN can give a metal moments that are too large, or that the real one lacks, and can choose the wrong order."], "caution": "Some of these results are doubtful; see the notes after them.", "values": {"resistivity_300K_microohm_cm": 36, "principal_resistivity_300K_microohm_cm": [25, 37, 60], "current_weighted_mean_free_path_300K_nm": 5.3, "size_of_the_currents_spin_polarisation_percent": 0, "carriers_by_spin": {"each": {"plasma_energy_eV": 2.1, "states_at_fermi_level_per_eV_per_atom": 0.34, "electron_phonon_coupling_lambda": 0.27, "transport_electron_phonon_coupling": 0.28}}}, "structure": {"cell": {"a": 7.648, "b": 7.756, "c": 3.862}, "sites": [["Fe", "2a", 0, 0, 0], ["Fe", "4j", 0, 0.2541, 0.5], ["Pt", "2b", 0.5, 0, 0], ["Pt", "4e", 0.25, 0.25, 0], ["Pt", "4h", 0.235, 0, 0.5]], "relaxed_in": "r²SCAN", "starting_structure": "a calculated one from the Alexandria database"}, "ground_state": {"method": "r²SCAN", "program": "dft", "energy_above_hull_meV_per_atom": 1, "magnetic_order": "antiferromagnetic"}, "notes_on_the_results": {"notes": ["The values aren't for the structure given, but for the one to which it relaxes again in PBEsol, where its volume is 3.1% smaller. The moments within its atoms' spheres are 11% below the ground state's.", "The two spins conduct alike along every direction, so the current isn't polarised.", "Any mean free path isn't scaled to the converged plasma energies, and its convergence wasn't checked. With an eighth of the points on the mesh for the Fermi surface, the resistivity differs by up to 2%. For any spin that carries much of the current, the full mesh's density of states is within 3% of the converged one. The phonons' own mesh wasn't refined. The phonons were calculated directly at none of the wavevectors that would double the magnetic cell, so an instability there could be missed."]}, "run_times": {"this_property": ["PBEsol single point (16 atoms, 48 k-points, spin-polarised): 19 s on 4 vCPUs (AMD EPYC).", "PBEsol single point (16 atoms, 360 k-points, spin-polarised): 35 s on 16 vCPUs (Intel Xeon).", "PBEsol relaxation (16 atoms, 168 k-points, spin-polarised, 6 steps): 43 s on 16 vCPUs (AMD EPYC).", "PBEsol DFPT electron–phonon coupling with its ground state and Boltzmann resistivity (16 atoms, 243 k-points, 9-point q-mesh, 4,608-point fine k- and q-mesh, spin-polarised): 6.8 h on 60 vCPUs (AMD EPYC).", "Together these used 408 vCPU-hours."]}}